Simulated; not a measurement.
{"formula": "Mg4Sn", "space_group": "Imma", "property": "optical response and colour of a metal", "method": {"name": "r²SCAN", "program": "dft", "known_error": "In our tests on 21 metals, its reflectance near 633 nm missed the measured one by 4 percentage points in the median, but by 19 to 28 in copper, TiN and AuAl₂, and in an earlier test by 38 in VN."}, "notes": ["The spectrum is that of independent particles, without local fields or spin–orbit coupling. The free electrons' damping isn't calculated, but taken as 0.1 eV. The transitions between bands are smeared by 0.1 eV, and their lifetimes, which would smooth peaks and dips, are left out.", "A reflectance is a flat surface's at normal incidence, and the colour is that of its mirror reflection in daylight. They and ε are means over polarisations. The film is free-standing and has that mean ε, and the sunlight is AM1.5G. The sphere is far smaller than the wavelength, and a value for a range is a mean over photon energy.", "The lowest plasmon is taken as the first energy at which ε₁ rises through zero with an ε₂ under 2, or under 5 if that zero is sharp. The strongest peak of energy loss can lie far higher. Over 8 eV ε₁ often grazes zero, so the plasmon can be many eV wide, and another zero could have counted. Its energy hasn't been tested against measurement."], "structure": {"cell": {"a": 4.756, "b": 6.149, "c": 15.42}, "sites": [["Mg", "4a", 0, 0, 0], ["Mg", "4e", 0, 0.25, 0.3981], ["Mg", "8h", 0, 0.0075, 0.1953], ["Sn", "4e", 0, 0.25, 0.6122]], "relaxed_in": "r²SCAN", "starting_structure": "a calculated one from the Alexandria database"}, "values": {"unscreened_plasma_energy_of_free_electrons_eV": 5.57, "least_unscreened_plasma_energy_over_polarisations_eV": 4.96, "polarisation_of_plasmon_and_onset": "along b", "lowest_plasmon_eV": 12.02, "interband_onset_eV": null, "reflectance_percent": {"450 nm": 83, "550 nm": 82, "633 nm": 81, "650 nm": 81}, "permittivity_at_633_nm": {"ε1": -30, "ε2": 25}, "interband_ε2": {"0.5 eV": 124, "0.75 eV": 115, "1 eV": 68, "1.25 eV": 55, "1.5 eV": 44, "2 eV": 23, "3 eV": 6.7, "5 eV": 1.1}, "plasmonic_quality_−ε1/ε2_at_633_nm": 1.2, "colour_CIELAB": {"L*": 92, "a*": 0, "b*": -1, "C*": 1}, "sunlight_absorbed_by_an_opaque_piece_percent": 19, "daylight_through_a_10_nm_film_percent": 14, "width_of_hyperbolic_range_eV": 0.0, "absorption_of_a_small_sphere_in_water_um2_per_um3": {"400 to 700 nm": 6.4, "700 to 1350 nm": 2.0}, "mean_interband_ε2_from_800_to_2500_nm": 80}, "ground_state": {"method": "r²SCAN", "program": "dft", "energy_above_hull_meV_per_atom": 132, "magnetic_order": "none"}, "notes_on_the_results": {"notes": ["The free electrons' plasma energy is 5.57 eV (5.6 along a, 6.1 along b and 5.0 along c). The plasmon is given for light polarised along b, where the crystal conducts best. With the transitions between bands, the lowest plasmon lies at 12.02 eV, where that polarisation's ε₁ rises through zero and ε₂, with the free electrons' part, is 0.09.", "For light polarised along b, the ε₂ of the transitions between bands is already over 1 at 0.3 eV, the lowest energy that is looked at, so no onset is given. A clear window, in which it stays under 1 just above the plasmon, is looked for only where the plasmon lies under 5 eV.", "At 633 nm, depending on the polarisation, it reflects 80% along a, 82% along b and 81% along c, a contrast of 2 points.", "The absorption of a small sphere of it in water has no strong, clear peak between 0.5 and 5 eV, but rises to 129 μm² per μm³ by 5 eV. The sphere's plasmon needs ε₁ near −3.5 and a small ε₂.", "From 0.53 eV to 0.63 eV, ε₁ is negative for one polarisation and positive for another. But to count as hyperbolic it has to be larger in size than ε₂ in both, and no such range is 0.05 eV wide. Within that stretch it comes nearest at 0.58 eV, where ε is −70 + 142i along a, −78 + 143i along b and 9.1 + 151i along c."]}, "run_times": {"this_property": ["r²SCAN single point with independent-particle optics (10 atoms, 288 k-points, 144-point k-mesh for the optics, 121 bands, k·p interpolation between the k-points): 2.8 min on 4 vCPUs (Intel Xeon)."]}}